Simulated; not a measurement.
{"material": "amorphous Ta₅₂Ba₁₉Ga₁₇Ge₁₂ oxide", "nominal_atomic_percent": {"Ba": 6.37, "Ga": 5.7, "Ge": 4.02, "O": 66.5, "Ta": 17.42}, "how_its_cells_were_made": "The learned potential PET-MAD-S 1.6 cooled 6 melts of about 102 atoms (starting temperature 3900 to 4500 K) at 87 to 99 K/ps, with its pressure corrected to DFT's, to 45% of their starting temperature, and then to 300 K in a few ps. VASP, in r²SCAN+rVV10 without spin, then relaxed each glass's atoms and volume at 0 K. Springs kept the hot anions from pairing. So fast a quench leaves more disorder than a real glass has, and the composition may really crystallise or unmix.", "cells": 6, "density": {"method": "The volume that VASP's r²SCAN+rVV10 gave after the learned potential's quench.", "known_error": "It was 4% from the measured density (root mean square) in 45 oxide glasses and dense films.", "g_per_cm3": 6.53}, "thermal_conductivity": {"method": "Calculated by the harmonic theory of Allen and Feldman, in r²SCAN+rVV10 without spin, by our plane-wave PAW DFT code. That relaxed each cell's atoms again at its volume, to 0.003 eV/Å, and found its force constants by perturbation theory, at 500 eV and Γ. They were interpolated to 4×4×4 wavevectors, with the long-ranged forces of the Born charges. A mode's diffusivity sums its couplings to the others by the heat flux, and we gave that sum's delta function a Gaussian's standard deviation of 0.96 to 1.1 meV, which is four spacings of the lower half of the modes. The modes have Bose–Einstein statistics, and the structure is frozen at every temperature. Anharmonicity, the long free paths of sound waves, any electrons' heat and a film's interfaces are left out.", "known_error": "It usually reads low, and it failed its check on films. For about 55 bulk oxide glasses at room temperature, it gave a median 0.8 of the measured value, and 0.65 to 1.1 for eight in ten. About a quarter of those were measured as diffusivities, which we multiplied by our own heat capacities. For 19 oxide and nitride films the median was 0.8 too, but that range was 0.5 to 1.6, and it predicted the changes between one laboratory's films no better than assuming none. In–Zn and In–Ga–Zn oxides read 0.45 to 0.75, and no oxide of Hf or Zr could be checked. Other temperatures are nearly unchecked, and the cold values can be much lower still, as Si₃N₄'s was at 100 K.", "numerical_tests": "In tests on three to fourteen oxide cells each, other k-points, a higher cutoff or HSE06 moved the value at 300 K by under 2%. Twice the atoms moved Al₂O₃'s by 2%, and SiO₂'s by −1 ± 8%. VASP's force constants, with our own sum, agreed within 3% in two cells.", "cautions": ["Some of these results are doubtful; see the notes after them."], "at_300_k_w_per_m_k": 0.566, "its_standard_error_over_the_cells": 0.01, "by_cell_at_300_k_w_per_m_k": {"1": 0.563, "2": 0.575, "3": 0.501, "4": 0.574, "5": 0.61, "6": 0.576}, "thermal_diffusivity_at_300_k_mm2_per_s": 0.268, "by_temperature_w_per_m_k": {"100 K": 0.319, "150 K": 0.413, "200 K": 0.48, "250 K": 0.529, "300 K": 0.566, "400 K": 0.615, "500 K": 0.643, "600 K": 0.661}, "notes_on_the_results": {"cautions": ["In cells 3 and 6, some interpolated modes away from Γ are imaginary, and are left out."]}}, "minimum_thermal_conductivity": {"method": "Cahill and Pohl's formula, for comparison, with the speeds of sound from Voigt's averages of VASP's r²SCAN+rVV10 elastic constants. For those a learned potential proposed how the ions follow a strain.", "known_error": "For about 75 oxides and nitrides, the value at 300 K was a median 1.0 times the measured one, and 0.7 to 1.6 for eight in ten. Such cells' Young's moduli average about a fifth under the measured ones, so the speeds are probably a tenth low.", "longitudinal_and_transverse_speeds_km_per_s": [3.93, 2.08], "at_300_k_w_per_m_k": 0.7, "at_high_temperature_w_per_m_k": 0.75}, "thermodynamics": {"method": "Our harmonic sums over the same r²SCAN+rVV10 modes of our DFT code, at constant volume.", "known_error": "They weren't checked against measurements. They leave out anharmonicity, expansion, the glass transition and the configurational entropy.", "heat_capacity_j_per_g_k": {"100 K": 0.15, "150 K": 0.212, "200 K": 0.26, "250 K": 0.296, "300 K": 0.323, "400 K": 0.36, "500 K": 0.381, "600 K": 0.395}, "vibrational_entropy_at_300_k_j_per_k_and_mole_of_atoms": 21.8, "zero_point_energy_mev_per_atom": 68.7}, "vibrations": {"method": "Our sums over the same harmonic r²SCAN+rVV10 modes and Allen–Feldman diffusivities of our DFT code, with the cells pooled. A participation ratio is 1 where all atoms share a mode's energy equally.", "known_error": "They weren't checked against measurements. In four cells of various glasses, VASP's wavenumbers agreed within about 5 cm⁻¹ (root mean square). So small a cell describes the lowest band poorly, and overstates a localised mode's participation ratio.", "columns": ["per cent of the modes", "their mean diffusivity in mm²/s", "per cent of the conductivity at 300 K", "their mean participation ratio at Γ", "per cent of the infrared intensity at Γ, by the Born charges of every cell"], "by_wavenumber_per_cm": {"0 to 100": [13.8, 0.437, 29.7, 0.21, 1.4], "100 to 200": [18.4, 0.276, 24.2, 0.34, 4.7], "200 to 300": [16.5, 0.243, 17.7, 0.37, 11.2], "300 to 400": [12.0, 0.214, 10.2, 0.3, 14.1], "400 to 500": [10.4, 0.166, 6.0, 0.2, 13.4], "500 to 600": [8.0, 0.174, 4.0, 0.15, 16.4], "600 to 700": [6.9, 0.214, 3.5, 0.15, 17.1], "700 to 800": [6.0, 0.256, 2.9, 0.18, 13.9], "800 to 900": [5.3, 0.212, 1.6, 0.15, 5.5], "900 to 1000": [2.7, 0.096, 0.3, 0.08, 2.0], "1000 to 1100": [0.1, 0.017, 0.0, 0.02, 0.1]}}, "dielectric_response": {"method": "Perturbation theory in r²SCAN+rVV10 by our DFT code, on a shifted 2×2×2 mesh, with the ions' part from the harmonic modes at Γ. One soft mode can dominate that part in a cell, so these are medians over every cell.", "known_error": "These weren't themselves checked against measurements. In 356 oxide cells both constants were a median 2% above those of a method in VASP, whose static constant erred by about 25% against measured oxides. That one was 1.6 to 1.8 times too high for five of nine films with much La or Zr, and only 0.4 to 0.6 of the four highest measured constants, those of Nb₂O₅, SrTa₂O₆, LaLuO₃ and a bismuth borate.", "electronic_dielectric_constant": 3.74, "static_dielectric_constant": 15.7, "mean_born_charges_e": {"Ba": 2.86, "Ga": 3.21, "Ge": 3.59, "O": -2.23, "Ta": 5.59}}, "run_times": ["r²SCAN+rVV10 relaxation, perturbation theory with a field and Allen–Feldman sums in our DFT code, 6 runs (98 to 104 atoms): 623 to 704 s each on 16 vCPUs (AMD EPYC)."]}